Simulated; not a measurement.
{"formula": "Rb2MgCdCl6", "space_group": "R-3m", "property": "relaxed structure and formation energy", "method": {"name": "r²SCAN+rVV10", "program": "dft"}, "notes": ["A learned potential took the relaxation's first steps, and DFT finished it. No distortion of lower symmetry was looked for, except any that an order of spins or orbitals brings, so the crystal may be unstable against one.", "The hull is built from a list of measured and predicted phases of these elements, in the same method. Most of those were relaxed by a learned potential and then loosely by DFT, which in a few left the potential's cell as it was.", "A label such as Rb1 counts that element's sites, in the structure's order.", "The formation energy is relative to bcc Rb, hcp Mg, hcp Cd and Cl₂ molecules.", "Our list of phases has no other structure of this formula, so none was compared.", "The gap of a halide in r²SCAN+rVV10 is typically 25 to 35% too narrow, by our tests."], "values": {"formation_energy_eV_per_atom": -2.05, "energy_above_hull_meV_per_atom": 18, "cohesive_energy_eV_per_atom": 3.32, "band_gap_eV": 4.33, "gap_is_direct": true, "least_direct_gap_eV": 4.33, "density_g_per_cm3": 3.24, "volume_Å3_per_atom": 26.67, "magnetic_order": "none", "dimensions_of_bonding": 3, "is_polar": false, "nearest_neighbours_Å": {"Mg–Cl": 2.47, "Cd–Cl": 2.57, "Rb–Cl": 3.57}, "neighbours": {"Rb1 and Rb2": "12 Cl at 3.57 to 3.71 Å", "Mg1": "6 Cl at 2.47 Å [MgCl₆ octahedron]", "Mg2": "6 Cl at 2.51 Å [MgCl₆ octahedron]", "Cd": "6 Cl (3 at 2.57 and 3 at 2.63 Å) [CdCl₆ octahedron, angles 84 to 92°]", "Cl1 and Cl2": "1 Mg at 2.47 to 2.51 Å, 1 Cd at 2.57 to 2.63 Å and 4 Rb at 3.57 to 3.71 Å"}, "shortest_distances_of_other_pairs_Å": {"Mg–Cd": 3.15}, "lowest_mixture_of_other_formulas": [{"formula": "RbCdCl3", "space_group": "Pnma", "share_of_atoms": 0.5, "formation_energy_eV_per_atom": -1.829, "structure_is_from": "the Materials Project"}, {"formula": "RbMgCl3", "space_group": "P6_3/mmc", "share_of_atoms": 0.5, "formation_energy_eV_per_atom": -2.307, "structure_is_from": "the Materials Project"}], "energy_above_that_mixture_meV_per_atom": 18}, "structure": {"cell": {"a": 7.141, "c": 36.244}, "sites": [["Rb", "6c", 0, 0, 0.1259], ["Rb", "6c", 0, 0, 0.2904], ["Mg", "3a", 0, 0, 0], ["Mg", "3b", 0, 0, 0.5], ["Cd", "6c", 0, 0, 0.413], ["Cl", "18h", 0.1635, 0.8365, 0.4592], ["Cl", "18h", 0.162, 0.838, 0.0397]], "relaxed_in": "r²SCAN+rVV10", "before_relaxation": {"source": "a calculated one from the Alexandria database", "space_group": "R-3m", "cell": {"a": 7.319, "c": 37.047}, "sites": [["Rb", "6c", 0, 0, 0.1253], ["Rb", "6c", 0, 0, 0.2912], ["Mg", "3a", 0, 0, 0], ["Mg", "3b", 0, 0, 0.5], ["Cd", "6c", 0, 0, 0.4123], ["Cl", "18h", 0.1599, 0.8401, 0.4591], ["Cl", "18h", 0.1614, 0.8386, 0.0396]]}}, "notes_on_the_results": {"notes": ["Through its 6 Cl, Mg1 shares corners with 6 Cd. Through its 6 Cl, Mg2 shares faces with 2 Cd. Through its 6 Cl, Cd shares a face with 1 Mg, and corners with 3 Mg. That count leaves out Rb.", "No moments survive from a start with parallel spins.", "The band gap is direct, at Γ."], "on_the_method": {"known_error": "On compounds with a large volume per atom in our tests, it missed measured formation enthalpies by 0.06 eV per atom and volumes by 1.7% on average. Its competing phases and elements may have used any of our builds. Put on one zero, their energies agreed within 0.13 meV per atom in nine of ten, but about one magnetic run in fifty ended in another state."}}, "run_times": {"relaxation_and_ground_state": ["The learned potential PET-MAD, first guess at the structure, which DFT may not use (20 atoms): 11 s on 4 vCPUs (AMD EPYC).", "r²SCAN+rVV10 single point (20 atoms, 25 k-points, spin-polarised): 21 s on 4 vCPUs (Intel Xeon).", "r²SCAN+rVV10 single point (20 atoms, 81 k-points): 10 s on 16 vCPUs (Intel Xeon).", "r²SCAN+rVV10 relaxation (20 atoms, 25 k-points, 5 steps): 11 s on 16 vCPUs (Intel Xeon).", "r²SCAN+rVV10 single point with band energies, 2 runs (20 atoms, 25 k-points): 8 s (bands at 20 k-points) and 10 s (bands at 26 k-points) on 16 vCPUs (Intel Xeon).", "Together these used 13 vCPU-minutes."]}}